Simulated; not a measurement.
{"formula": "Tl3AgI5", "space_group": "P-62c", "property": "spin–orbit splittings at the band edges", "method": {"name": "r²SCAN with spin–orbit coupling", "program": "dft", "known_error": "In our tests on 11 semiconductors with no atom heavier than tellurium, r²SCAN's split-off energies were typically 5% under the measured ones (in Carrier and Wei, arXiv:cond-mat/0403409), while its gaps are usually too narrow, and its spin splittings have had only one test against measurement (Sakano et al., arXiv:1205.3005)."}, "notes": ["The bands, and so the gap, were made self-consistent with spin–orbit coupling, with no atom moved.", "Coordinates of k are in the reciprocal axes of the conventional cell.", "The remaining notes are on the crystal's structure and ground state.", "r²SCAN+rVV10 puts Cu's and Ag's filled d levels too high, so such a compound's gap is typically 1 to 2 eV too narrow, and can close."], "values": {"r²SCAN_gap_without_the_coupling_eV": 0.97, "r²SCAN_gap_with_the_coupling_eV": 0.92, "valence_top_at": "Γ", "conduction_bottom_at": "near k = (0.42, 0.08, 0.5)", "valence_spin_splitting_meV": 0, "valence_spin_splitting_coefficient_α_eV_Å": "under 0.05", "conduction_spin_splitting_meV": 4, "conduction_spin_splitting_coefficient_α_eV_Å": "under 0.05"}, "structure": {"cell": {"a": 10.432, "c": 13.237}, "sites": [["Tl", "6g", 0.3725, 0, 0], ["Tl", "6h", 0.0268, 0.6369, 0.25], ["Ag", "4e", 0, 0, 0.1223], ["I", "4f", "1/3", "2/3", 0.1067], ["I", "4f", "1/3", "2/3", 0.6403], ["I", "6g", 0.7499, 0, 0], ["I", "6h", 0.2503, 0.0048, 0.25]], "relaxed_in": "r²SCAN+rVV10", "starting_structure": "a calculated one from the Materials Project"}, "ground_state": {"method": "r²SCAN+rVV10", "program": "dft", "energy_above_hull_meV_per_atom": 0, "magnetic_order": "none"}, "notes_on_the_results": {"notes": ["Without the coupling, neither edge is a threefold level that lies clear of the other bands, so no split-off energy is given.", "Spins at the valence edge: the band's two branches lie within 1 meV of each other. Near Γ they have no splitting that is linear in k, or one with a coefficient under 0.05 eV Å.", "Spins at the conduction edge: the band's two branches lie 4.3 meV apart. The edge lies 0.058 Å⁻¹ from L, where time reversal makes them meet, and under 1 meV lower than the band there. Near L they have no splitting that is linear in k, or one with a coefficient under 0.05 eV Å. The fit gives about 0.045, which is too small to be resolved here."]}, "run_times": {"this_property": ["r²SCAN single point (36 atoms, 18 k-points): 39 s on 4 vCPUs (Intel Xeon).", "r²SCAN single point (36 atoms, 48 k-points): 35 s on 16 vCPUs (Intel Xeon).", "r²SCAN single point with band energies, 4 runs (36 atoms, 18 k-points): from 46 s (bands at 9 k-points) to 68 s (bands at 19 k-points) on 16 vCPUs (Intel Xeon), summing to 3.9 min.", "r²SCAN+SOC single point with band energies (36 atoms, 18 k-points, with a search for the band edges over many further k-points): 8.4 min on 16 vCPUs (Intel Xeon).", "Together these used 3.5 vCPU-hours."]}}